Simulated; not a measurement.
{"formula": "VNi2", "space_group": "Cmcm", "property": "magnetic ground state among collinear orders", "method": {"name": "r²SCAN", "program": "dft", "known_error": "On metals of V to Ni other than oxides and halides in our tests, it told rightly whether a magnet has a net moment or is an antiferromagnet in 82 of 96, made strong magnets' net moments 14% too large on average, and gave moments to 13 of 22 that have no magnetic order. Its competing phases and elements may have used any of our builds. Put on one zero, their energies agreed within 0.13 meV per atom in nine of ten, but about one magnetic run in fifty ended in another state."}, "notes": ["The moments are spins alone, and a site's is that within a sphere whose radius is about 0.4 of its atom's shortest bond.", "A label such as Ni1 counts that element's sites, in the structure's order.", "The polarisation is averaged over about 0.1 eV.", "Moments that are too large can reverse the polarisation's sign, as they do in iron.", "In our tests r²SCAN made most magnetic metals' net moments too large, a few by over half. A weak moment can be several times too large, and even a large one may not be real."], "caution": "Some of these results are doubtful; see the notes after them.", "structure": {"cell": {"a": 3.482, "b": 10.925, "c": 3.545}, "sites": [["V", "4c", 0, 0.0914, 0.25], ["Ni", "4c", 0, 0.4203, 0.25], ["Ni", "4c", 0, 0.7497, 0.25]], "relaxed_in": "r²SCAN", "starting_structure": "a calculated one from the Alexandria database"}, "values": {"magnetic_order": "ferromagnetic", "kind_of_order_is_decided_in_this_method": false, "net_moment_μB_per_formula_unit": 1.08, "magnetisation_T": 0.37, "site_moments_μB": {"V": 0.66, "Ni1": 0.23, "Ni2": 0.11}, "spin_polarisation_at_fermi_level_percent": 27, "list_of_orders": [{"order": "parallel spins", "energy_meV_per_magnetic_atom": 0}, {"order": "spins opposed in none of the V–V pairs at 2.67 Å, none at 3.48 Å and all of the Ni1–V pairs at 3.59 Å", "energy_meV_per_magnetic_atom": 2.1}, {"order": "spins opposed in none of the V–V pairs at 2.67 Å and all at 3.48 Å (no moment on Ni)", "energy_meV_per_magnetic_atom": 13.8}]}, "ground_state": {"method": "r²SCAN", "program": "dft", "energy_above_hull_meV_per_atom": 50}, "notes_on_the_results": {"notes": ["By their coarse meshes of k-points, the list's energies can be several meV off.", "The crystal lies 50 meV per atom above another structure of this formula, a measured one (COD 1523674) in space group Immm.", "The magnetic order is undecided, since the lowest states are too close to rank with confidence. One of them has opposed spins and no net moment, and the values are for another.", "This is the lowest state found from 11 collinear starts. The list's distances and energies, per V, are from rougher runs with fewer k-points, on the structure relaxed from parallel spins. With the two compared states relaxed and with the full k-points, the best other state lies 2.9 meV per V higher. The list leaves out further states, from +16.0 up."]}}